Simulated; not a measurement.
{"reaction": "[NbOF(OH)₃(H₂O)]⁻ + HF ⇌ [NbOF₂(OH)₂(H₂O)]⁻ + H₂O", "what": "Exchange of hydroxide, oxide or water for HF, to give Nb(V) with 2 × fluoride, at a net charge of −1", "ligand": {"name": "fluoride", "as_a_neutral_molecule": "HF", "SMILES_without_its_movable_protons,_and_with_its_donors_numbered": "[F-:1]"}, "about": "An equilibrium in water at 25 °C and infinite dilution, of the sort that decides what wet etches, cleans and polishes dissolve and keep in solution. A complex here has one central atom, and is given in its lowest form found, with whatever number of bound waters that has. Ions and ligands are crossed to fill series, so many of these species would really precipitate, polymerise or react further, or form too slowly to be seen, and none of that is considered.", "series": ["Exchange of hydroxide, oxide or water for HF, to give M(V) with 2 × fluoride, at a net charge of −1", "Exchange of hydroxide, oxide or water for L, with a charge of 0, to give Nb(V) with 2 × L, at a net charge of −1", "Exchange of hydroxide, oxide or water for HF, to give Nb(V) with n × fluoride, at a net charge of −1", "Exchange of hydroxide, oxide or water for HF, to give Nb(V) with 2 × fluoride, at a net charge of q"], "method": {"solvent": "There are two models of the water, both inside a continuum. The fuller one gives each solute 12 explicit outer waters, beyond any that are bound to its centre. The other has no outer waters. The continuum has no hydrogen bonds, and hydrates small or highly charged ions too weakly, so without outer waters a reaction that neutralises charge is often too favourable by many powers of ten.", "structures": "The learned potential OrbMol-v2, with a cheap continuum and corrections from DFT, searched the number of bound waters, the donors, the protons' places, the shape and the conformation. The lowest forms were then relaxed in B3LYP-D4 by PySCF, in C-PCM water with SMD's radii, with def2-SVP on H to F, def2-TZVP on heavier atoms (less the main groups' f functions), and diffuse functions on N, chalcogens and halogens. They were ranked by their free energy in ωB97M-V, the main method, less 8 kJ/mol for each bound water, which is our estimate of its gain from outer waters. The lowest was given outer waters, as were any close second and any likely form with one or two more bound waters, which may last only among outer ones. The lowest of those was then taken, by that method and the potential's vibrations, or by DFT's own where those were in doubt. It's used in every method. The model with no outer waters uses the form from which that cluster was begun, which needn't be its own lowest. Except under its clusters, a species is described below as it is with no outer waters.", "outer_waters": "The learned potential searched about 250 arrangements of the outer waters on that form, and B3LYP-D4 relaxed the whole of the likeliest cluster in which the solute keeps its protons and ligands. Its vibrations are from one-sided differences of DFT's forces, less the potential's estimate of their anharmonic error. A solute X has the chemical potential of X(H₂O)₁₂, less that of (H₂O)₁₂ at a twelfth of the liquid's concentration. One minimum so stands for the liquid's many arrangements. Bound waters may come off as it relaxes, which leaves more than 12 outer ones, and those further ones are subtracted at water's own chemical potential. The solute's conformation isn't searched again among the waters, so it may keep an inner hydrogen bond that they would really open. A free ligand, or an ion with only water's ligands, usually has the mean of two or three independent searches. Any CCSD(T) value with outer waters is ωB97M-V's, plus what CCSD(T) changes in the reaction without them, in which each proton is for this counted as H₃O⁺ less H₂O. There is none if a species has another form among the waters.", "free_energies": "All methods share the terms for nuclear motion: a rigid rotor with B3LYP-D4's unscaled harmonic vibrations, from differences of its forces, with Grimme's free-rotor entropy for modes under about 100 cm⁻¹. Small imaginary wavenumbers, which waters' nearly free turns often give, count as real. The terms include the spin's multiplicity and the symmetry number, which for a complex and its clusters is that of its donors on the nearest ideal polyhedron, halved if it's chiral and its ligand isn't. A linear complex has the whole molecule's, if that is larger. Other forms, conformers and orbital degeneracy aren't counted. Solutes are at 1 mol/L, and water is the pure liquid.", "stand_ins": "So it searched again, with a closed-shell element standing in for the centre, for the forms and outer waters of [NbOF(OH)₃(H₂O)]⁻, and for the forms and outer waters of [NbOF₂(OH)₂(H₂O)]⁻. DFT relaxed both results with the real element, and the second was taken if it was clearly lower or a new form.", "energies": "Final energies are single points by PySCF, in the def2-TZVPD basis with density fitting, in SMD's continuum of water at 25 °C, with SMD18's radii for Br and I and at least 2 Å for each metal. Elements past Kr have def2's scalar-relativistic core potentials, and there is no other relativity, no spin–orbit coupling and no counterpoise correction. The second continuum is C-PCM, with 1.2 times the van der Waals radii (1.32 Å for H, and at least 2.4 Å for metals) and no surface tensions. The values in a vacuum are on the same structures. There most ions with two or more negative charges don't bind their last electrons, which only the basis holds in. CCSD(T) is a composite estimate of its basis limit in a vacuum, with ωB97M-V's solvation energy added: Hartree–Fock in quadruple zeta, MP2's correlation extrapolated from triple and quadruple zeta (both by PySCF), and Psi4's DLPNO-CCSD(T) less its local MP2 in triple zeta, with its normal cut-offs, but for a tight one on pairs and looser ones on triples. The bases are jun-cc-pV(n+d)Z for H, B to F and Al to Cl, cc-pwCVnZ for the d block, and aug-cc-pwCVnZ less its highest diffuse shell for the heavier p block, with core potentials from Cu on. The d block's outer cores and the heavier p block's d shells are correlated, and other cores are frozen. On 14 small reactions of ours, the local approximation was 0.014 eV (0.6% of their mean size) from canonical CCSD(T) on average, and at most 0.04 eV (3%), and bound every complex a little too weakly. The local approximation can err more for a metal's oxo ions than for other species. On seven such reactions it was within 0.04 eV of canonical CCSD(T) for four, and off by 1.0, 2.2 and 2.3 powers of ten for the rest, the last being for HMnO₄'s pKa with no outer waters, which it puts at −2.0 against the canonical −4.3 (about 50% off).", "water": "With outer waters, a water molecule's chemical potential is the step from (H₂O)₁₂ to (H₂O)₁₃, by the means of about 16 searches of each. Without them, it's that of one molecule in the continuum, at 55.34 mol/L.", "properties": "Charges, spins and Wiberg's bond orders are of ωB97M-V's orbitals in SMD, in intrinsic atomic orbitals that are built on the free atoms' Hartree–Fock orbitals. The frontier levels are that calculation's too, where the lowest empty one is often a diffuse state, and the dipole is about the centre of mass.", "tests": "Of 464 species that were searched again with twice the starts, 13 came out over 14 kJ/mol lower with outer waters, which is 2.5 powers of ten in a constant, and 13 as much higher. The largest fall was 25 kJ/mol. Of 925 searches of outer waters on ions that had several, 1 ended over 25 kJ/mol above their middle one, or the lower of two. Such a stray is left out, but wouldn't be noticed in a complex with a ligand, which nearly always has only one. In 189 reactions with no outer waters, ωB97M-V/def2-QZVPPD was 2.9 kJ/mol from the main method on average (4.2% of their free energies' mean size). In 189 reactions with no outer waters, ωB97M-V by Psi4 was 0.9 kJ/mol from the main method on average (1.3% of their free energies' mean size).", "runs": "The runs below include those on rival forms, whose warnings needn't apply to the forms that are used."}, "results": [{"model": "with 12 outer waters", "equation": "[NbOF(OH)₃(H₂O)]⁻ + HF ⇌ [NbOF₂(OH)₂(H₂O)]⁻ + H₂O", "known_error": "We found too few measured constants of this sort to check it. As a rough guide, this is the check of our binding constants. Against 553 binding constants that were measured, or follow from measured constants, ωB97M-V's values with 12 outer waters were 2.5 powers of ten off on average (50% of their mean size), with a mean error of +1.8.", "scatter": "Independent searches of one solute's outer waters scatter by about 6 kJ/mol, which here is a standard deviation of about 1.5 in the value.", "log₁₀ K of exchange": {"ωB97M-V": 8.3, "PBE0-D3(BJ)": 7.1, "r²SCAN-D4": 7.7, "CCSD(T)": 7.8}, "agreement": "The 4 methods agree in sign, and span 1.2, or 14% of ωB97M-V's value. They share the structures and the model of the water, whose errors aren't in that spread."}, {"model": "with no outer waters", "equation": "[NbOF(OH)₃(H₂O)]⁻ + HF ⇌ [NbOF₂(OH)₂(H₂O)]⁻ + H₂O", "known_error": "We found too few measured constants of this sort to check it. As a rough guide, this is the check of our binding constants. Against 553 binding constants that were measured, or follow from measured constants, ωB97M-V's values with no outer waters were 9.3 powers of ten off on average (185% of their mean size), with a mean error of +9.3.", "log₁₀ K of exchange": {"ωB97M-V": 10.1, "PBE0-D3(BJ)": 9.6, "r²SCAN-D4": 10.0, "LC-ωPBE-D3(BJ)": 10.5, "CCSD(T)": 9.6}, "agreement": "The 5 methods agree in sign, and span 0.9, or 9% of ωB97M-V's value. They share the structures and the model of the water, whose errors aren't in that spread.", "in_another_continuum": {"ωB97M-V in C-PCM": 10.4}}], "free_energy's_parts_kJ_per_mol": {"ωB97M-V energy in a vacuum": -89.0, "ωB97M-V SMD solvation": 22.0, "B3LYP-D4 nuclear motion, with spin and symmetry": 9.4, "total with no outer waters": -57.7, "ωB97M-V change to the model with outer waters": 10.3, "total with 12 outer waters": -47.4}, "species": [{"species": "[NbOF(OH)₃(H₂O)]⁻", "spin": "singlet", "coordination_number": 6, "shape": "distorted octahedral", "opposite_each_other": ["F and OH", "H₂O and O", "OH and OH"], "bonds_to_the_centre": [{"donor": "F", "B3LYP-D4_lengths_Å": [1.999], "ωB97M-V_bond_orders": [0.54]}, {"donor": "O", "B3LYP-D4_lengths_Å": [1.751], "ωB97M-V_bond_orders": [1.71]}, {"donor": "OH", "B3LYP-D4_lengths_Å": [1.985, 1.99, 2.016], "ωB97M-V_bond_orders": [0.76, 0.74, 0.66]}, {"donor": "H₂O", "B3LYP-D4_lengths_Å": [2.537], "ωB97M-V_bond_orders": [0.14]}], "ωB97M-V_charges_e": {"Nb": 1.84, "F": -0.63, "OH, on average": -0.51, "O": -0.77, "H₂O": 0.09}, "most_positive_proton": {"on": "O", "ωB97M-V_charge_e": 0.423, "B3LYP-D4_bond_length_Å": 0.97}, "ωB97M-V_levels_eV": {"highest filled": -10.342, "lowest empty": 0.746}, "ωB97M-V_dipole_D": 11.31, "ωB97M-V_SMD_solvation_energy_kJ_per_mol": -347.2, "CCSD_T1_diagnostic": 0.0206, "B3LYP-D4_zero_point_energy_kJ_per_mol": 173.6, "symmetry_number": 1, "searched": {"relaxations by the learned potential": 528, "constitutions ranked by DFT": 21, "forms that DFT began to relax": 15}, "other_forms": [{"form": "[NbOF(OH)₃]⁻", "spin": "singlet", "shape": "trigonal bipyramidal", "donors": {"F": 1, "O": 1, "OH": 3}, "free_energy_above_it_with_no_outer_waters_kJ_per_mol": {"ωB97M-V": 1.0, "PBE0-D3(BJ)": -4.2, "r²SCAN-D4": 2.5, "LC-ωPBE-D3(BJ)": -3.1}}, {"form": "[NbO₂F(OH)]⁻", "spin": "singlet", "shape": "tetrahedral", "donors": {"F": 1, "OH": 1, "O": 2}, "free_energy_above_it_with_no_outer_waters_kJ_per_mol": {"ωB97M-V": 21.2, "PBE0-D3(BJ)": 8.7, "r²SCAN-D4": 22.8, "LC-ωPBE-D3(BJ)": 15.0}}], "its_clusters_with_outer_waters": [{"hydrogen_bonds_given_to_the_outer_waters": 5, "hydrogen_bonds_taken_from_them": 7, "ωB97M-V_charge_on_them_e": -0.21, "B3LYP-D4_bonds_to_the_centre_Å": {"F": [2.02], "O": [1.743], "OH": [1.971, 2.02, 2.026], "H₂O": [2.505]}, "ωB97M-V_chemical_potential_less_that_with_no_outer_waters_kJ_per_mol": 0.9}]}, {"species": "HF", "spin": "singlet", "most_positive_proton": {"on": "F", "ωB97M-V_charge_e": 0.511, "B3LYP-D4_bond_length_Å": 0.936}, "ωB97M-V_most_negative_donor's_charge_e": -0.51, "ωB97M-V_levels_eV": {"highest filled": -14.327, "lowest empty": 2.126}, "ωB97M-V_dipole_D": 2.17, "ωB97M-V_SMD_solvation_energy_kJ_per_mol": -17.9, "CCSD_T1_diagnostic": 0.01, "B3LYP-D4_zero_point_energy_kJ_per_mol": 23.4, "symmetry_number": 1, "searched": {"relaxations by the learned potential": 88, "constitutions ranked by DFT": 1, "forms that DFT began to relax": 1}, "its_clusters_with_outer_waters": [{"hydrogen_bonds_given_to_the_outer_waters": 1, "hydrogen_bonds_taken_from_them": 2, "ωB97M-V_charge_on_them_e": 0.17, "ωB97M-V_chemical_potential_less_that_with_no_outer_waters_kJ_per_mol": -12.1}, {"hydrogen_bonds_given_to_the_outer_waters": 1, "hydrogen_bonds_taken_from_them": 1, "ωB97M-V_charge_on_them_e": 0.16, "ωB97M-V_chemical_potential_less_that_with_no_outer_waters_kJ_per_mol": -9.1}, {"hydrogen_bonds_given_to_the_outer_waters": 1, "hydrogen_bonds_taken_from_them": 2, "ωB97M-V_charge_on_them_e": 0.17, "ωB97M-V_chemical_potential_less_that_with_no_outer_waters_kJ_per_mol": -8.6}]}, {"species": "[NbOF₂(OH)₂(H₂O)]⁻", "spin": "singlet", "coordination_number": 6, "shape": "distorted octahedral", "opposite_each_other": ["F and OH", "F and OH", "H₂O and O"], "bonds_to_the_centre": [{"donor": "F", "B3LYP-D4_lengths_Å": [1.987, 1.997], "ωB97M-V_bond_orders": [0.56, 0.54]}, {"donor": "O", "B3LYP-D4_lengths_Å": [1.743], "ωB97M-V_bond_orders": [1.75]}, {"donor": "OH", "B3LYP-D4_lengths_Å": [1.972, 1.989], "ωB97M-V_bond_orders": [0.78, 0.71]}, {"donor": "H₂O", "B3LYP-D4_lengths_Å": [2.494], "ωB97M-V_bond_orders": [0.15]}], "ωB97M-V_charges_e": {"Nb": 1.89, "F, on average": -0.62, "OH, on average": -0.49, "O": -0.75, "H₂O": 0.1}, "most_positive_proton": {"on": "O", "ωB97M-V_charge_e": 0.426, "B3LYP-D4_bond_length_Å": 0.97}, "ωB97M-V_levels_eV": {"highest filled": -10.596, "lowest empty": 0.787}, "ωB97M-V_dipole_D": 6.46, "ωB97M-V_SMD_solvation_energy_kJ_per_mol": -312.4, "CCSD_T1_diagnostic": 0.0203, "B3LYP-D4_zero_point_energy_kJ_per_mol": 144.6, "symmetry_number": 1, "searched": {"relaxations by the learned potential": 528, "constitutions ranked by DFT": 25, "forms that DFT began to relax": 15}, "other_forms": [{"form": "[NbOF₂(OH)₂]⁻", "spin": "singlet", "shape": "square pyramidal", "donors": {"F": 2, "OH": 2, "O": 1}, "free_energy_above_it_with_no_outer_waters_kJ_per_mol": {"ωB97M-V": 2.6, "PBE0-D3(BJ)": -4.2, "r²SCAN-D4": 2.3, "LC-ωPBE-D3(BJ)": -2.0}}], "B3LYP-D4_harmonic_wavenumbers_cm⁻¹": "35i 79 125 130 143 186 190 211 228 244 256 265 308 364 453 488 498 503 568 594 604 908 1578 3762 3802 3810 3839", "B3LYP-D4_atoms_Å": "Nb 0.000 0.000 0.000; F -0.911 1.002 1.468; F -1.260 -1.449 0.510; O 0.276 -0.809 -1.777; O 0.519 1.790 -0.695; O 1.429 -0.520 0.852; O -2.128 0.631 -1.138; H 1.085 -1.316 -1.941; H 0.656 2.523 -0.077; H -2.622 -0.104 -1.534; H -2.022 1.278 -1.853", "its_clusters_with_outer_waters": [{"hydrogen_bonds_given_to_the_outer_waters": 4, "hydrogen_bonds_taken_from_them": 6, "ωB97M-V_charge_on_them_e": -0.12, "B3LYP-D4_bonds_to_the_centre_Å": {"F": [1.994, 2.019], "O": [1.75], "OH": [1.945, 2.018], "H₂O": [2.37]}, "ωB97M-V_chemical_potential_less_that_with_no_outer_waters_kJ_per_mol": -7.7}], "the_first_cluster's_B3LYP-D4_atoms_Å": "Nb 0.000 0.000 0.000; F -0.753 1.194 1.443; F -1.121 -1.404 0.866; O 0.162 -0.999 -1.661; O 0.482 1.734 -0.914; O 1.530 -0.406 0.747; O -2.158 0.513 -0.836; H 0.990 -1.514 -1.858; H 0.150 2.557 -0.504; H -2.555 0.015 -1.590; H -2.320 1.456 -1.051; O -3.675 -3.143 -2.010; H -3.749 -2.801 -1.079; H -4.528 -3.563 -2.196; O -2.807 3.101 -1.800; H -2.141 2.948 -2.507; H -3.627 2.638 -2.086; O -3.309 -0.647 -3.061; H -2.463 -0.600 -3.572; H -3.449 -1.590 -2.797; O -3.774 -2.046 0.477; H -4.294 -1.216 0.363; H -2.851 -1.758 0.635; O -1.184 3.712 0.439; H -1.182 2.887 0.965; H -1.847 3.549 -0.263; O 3.833 -0.363 -0.826; H 3.606 0.439 -1.355; H 3.120 -0.386 -0.149; O 2.886 1.881 -2.171; H 2.695 1.689 -3.102; H 2.001 1.865 -1.724; O -0.817 -0.316 -4.121; H -0.433 -0.621 -3.262; H -0.751 0.662 -4.044; O -4.930 1.392 -2.354; H -4.411 0.640 -2.739; H -5.674 1.542 -2.956; O -0.612 2.362 -3.350; H -0.150 2.120 -2.506; H -0.035 3.006 -3.787; O 2.481 -2.304 -2.200; H 2.678 -2.259 -3.148; H 3.083 -1.638 -1.777; O -5.329 0.249 0.160; H -6.270 0.053 0.281; H -5.267 0.668 -0.730"}], "run_times": ["a search by a learned potential (OrbMol-v2, with a cheap continuum), with single points by B3LYP-D4 in C-PCM water in PySCF, 4 runs (2 to 12 atoms): 18 to 118 s each on 8 vCPUs (AMD EPYC, Intel Xeon).", "relaxation of the likeliest forms by B3LYP-D4 in C-PCM water, in PySCF, 6 runs (11 to 12 atoms): 58 to 527 s each on 8 vCPUs (AMD EPYC, Intel Xeon).", "a search by a learned potential (OrbMol-v2, with a cheap continuum), with single points and forces by B3LYP-D4 in C-PCM water in PySCF, 2 runs (14 to 15 atoms): 158 to 183 s each on 8 vCPUs (AMD EPYC).", "a search by a learned potential (OrbMol-v2, with a cheap continuum and a closed-shell stand-in for the centre), with single points by B3LYP-D4 in C-PCM water in PySCF, 2 runs (11 to 12 atoms): 62 to 75 s each on 8 vCPUs (AMD EPYC).", "a search by a learned potential (OrbMol-v2, with a cheap continuum and a closed-shell stand-in for the centre), with single points and forces by B3LYP-D4 in C-PCM water in PySCF, 2 runs (14 to 15 atoms): 117 to 143 s each on 8 vCPUs (AMD EPYC).", "relaxation of the likeliest forms by B3LYP-D4 in C-PCM water, in PySCF, 4 runs (2 to 6 atoms): 16 to 61 s each on 4 vCPUs (AMD EPYC, Intel Xeon).", "vibrations by B3LYP-D4 in C-PCM water, in PySCF, 7 runs (2 to 12 atoms): 5 to 326 s each on 4 vCPUs (AMD EPYC, Intel Xeon).", "def2-TZVPD single points in PySCF, in four functionals in SMD water, and in ωB97M-V also in C-PCM and a vacuum, 19 runs (2 to 12 atoms): 9 to 298 s each on 4 vCPUs (AMD EPYC, Intel Xeon).", "a search for forms with more bound waters by a learned potential (OrbMol-v2, with a cheap continuum), with single points by B3LYP-D4 in C-PCM water in PySCF, 2 runs (14 to 15 atoms): 32 to 37 s each on 8 vCPUs (AMD EPYC, Intel Xeon).", "a search of outer waters by a learned potential (OrbMol-v2, with a cheap continuum), 5 runs (38 to 48 atoms): 374 to 886 s each on 32 vCPUs (AMD EPYC, Intel Xeon).", "relaxation with outer waters by B3LYP-D4 in C-PCM water, in PySCF, 7 runs (38 to 48 atoms): 313 to 927 s each on 16 vCPUs (AMD EPYC, Intel Xeon).", "a search of outer waters by a learned potential (OrbMol-v2, with a cheap continuum), with a closed-shell stand-in for the centre, 2 runs (47 to 48 atoms): 809 to 1,579 s each on 32 vCPUs (AMD EPYC, Intel Xeon).", "vibrations with outer waters by B3LYP-D4 in C-PCM water, in PySCF, 7 runs (38 to 48 atoms): 856 to 1,816 s each on 32 vCPUs (AMD EPYC, Intel Xeon).", "def2-TZVPD single points in PySCF, in three functionals in SMD water, 2 runs (47 to 48 atoms): 736 to 860 s each on 16 vCPUs (AMD EPYC).", "def2-TZVPD single points in PySCF, in three functionals in SMD water, 3 runs (38 atoms): 551 to 857 s each on 8 vCPUs (AMD EPYC, Intel Xeon)."]}